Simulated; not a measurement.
{"fragment": "PO", "formula": "PO", "face": "CoAl(110)", "about": "Part of a survey of atoms and small clusters of C, B, Si and P, some with N or O, which a precursor or co-reactant might leave in the thermal atomic layer deposition of CoAl on itself. The slab was cut from the crystal at rev-vdW-DF2's lattice (a = 2.839 Å), and is 6.2 Å thick, with its lowest 50% of atoms held and Al and Co outermost. It's the face that NiAl and RhAl have lowest in rev-vdW-DF2, and its surface energy is 5% above that of CoAl's own lowest, (210), at the middle of the film's range of chemical potentials. In rev-vdW-DF2's tests of this slab with Cl, CO and an adatom, a finer k-mesh than the energies' moved an energy of adsorption by up to 0.02 eV (0.8%), a wider cell (where the site was the same) by 0.006 eV (0.3%), and more held layers by 0.04 eV (1.9%), where the percentages are of those energies' mean size. The clean slab has no moment in rev-vdW-DF2, but r²SCAN+rVV10 has a magnetic state that is 41 meV an atom lower, which isn't used.", "method": "Plane-wave PAW DFT. rev-vdW-DF2 made the structures and vibrations, from starts that learned potentials proposed, and r²SCAN+rVV10, optB88-vdW and RPBE are single points on those structures. optB88-vdW is close kin to rev-vdW-DF2, so their agreement shows little, and RPBE has no dispersion, so it binds large fragments too weakly. A star marks what is adsorbed. Each fragment is alone in its cell on a clean face, where a film that grows is crowded and rough. Energies are electronic, with no zero-point energy unless they say so. The slab is Al32Co32, with its lowest 32 atoms held, in a cell of 0.91 nm² by 22.5 Å, with a dipole correction. Its k-mesh is 2×2 shifted for structures and 3×3 shifted for energies, which are extrapolated from a Gaussian smearing of 0.2 eV. Each energy had a search for lower electronic states. rev-vdW-DF2's also tested for a magnet, and the other methods have spin only where it found one. Free molecules and solids were relaxed in rev-vdW-DF2 too, in cells and meshes of their own, and each method has one cutoff for them and the slab. Atoms count as bonded within 1.22 times the sum of their covalent radii plus 0.1 Å, and hollows of different stacking aren't told apart. Wavenumbers are with the slab held still, so by the reduced mass the stretch of a bond to one of its atoms is too low, by up to about half where that atom is much the lighter.", "search": "The learned potential PET-MAD relaxed 40 starts, which were made by docking it at random sites. It then tried 16 changes to the lowest. Another learned potential relaxed 48 more starts. DFT relaxed 3 of the proposed structures.", "known_errors": ["Against 9 binding energies of H, O and small molecules on Ru, Rh and Ir, derived from measurements, the mean absolute error was 0.33 eV (29% of the mean size) in rev-vdW-DF2, 0.49 (43%) in r²SCAN+rVV10, 0.33 (29%) in optB88-vdW and 0.29 (25%) in RPBE. In rev-vdW-DF2, all of them were too strong. RPBE's error is mostly that of NH₃ and two alkanes, which it binds too weakly or not at all. In rev-vdW-DF2, 7 differences between them of over 0.2 eV (0.61 on average) were 25% off, and 100% had the right sign. So rev-vdW-DF2 missed our pass mark (0.2 eV and 25%, with differences under 50% off and 85% right in sign). Trends between faces are barely tested. No measured case had a halogen, a precursor or a large ligand, or was on Mo or a compound.", "No measured case had B, Si, P, a bare cluster or a C–C scission, and the error in an energy of formation grows with each atom.", "A random 75 early fragments were searched again, about three times as hard and from another seed. In rev-vdW-DF2 that found a state over 0.1 eV lower (3% of a mean formation energy) in 6 of them, by at most 0.8 eV. The larger ones among them had had about 50 to 65 starts on PET-MAD, where later ones have 112."], "first_starts_that_became_something_else_on_PET-MAD": {"O* + P*": 17}, "formation_energy_eV": {"reaction": "H2O(g) + PH3(g) → PO* + 2.5 H2(g)", "rev-vdW-DF2": -1.84, "r²SCAN+rVV10": -1.98, "optB88-vdW": -1.81, "RPBE": -1.3, "range": "0.68 eV, 39% of their mean size (0.17 eV without RPBE)", "signs": "agree"}, "in_rev-vdW-DF2": {"bonded": "P to 2 Al and 2 Co", "bonds_to_the_slab_Å": {"P2–Co(s)": [2.1, 2.1], "P2–Al(s)": [2.65, 2.65]}, "own_bonds_Å": {"O1–P2": 1.49}, "bader_charge_e": -0.54, "bader_charges_e": {"O1": -1.29, "P2": 0.74}, "work_function_eV": {"clean": 5.0, "with_it": 5.74}, "d_band_centre_of_the_bonded_atoms_when_clean_eV": -0.72, "largest_move_of_a_slab_atom_Å": 0.15, "wavenumbers_cm-1": "81 142 235 267 306 1195", "poses_and_their_eV_above_it_on_the_structures_mesh": [["P to 2 Al and 2 Co", 0.0], ["O to 1 Al and 1 Co; P to 2 Al and 2 Co", 0.13], ["O to 1 Al; P to 2 Al and 2 Co", 0.15]], "structure_Å": "O1 0.00 0.00 2.98; P2 0.00 0.00 1.49; Al(s) 1.75 -1.23 -0.07; Al(s) -1.75 1.23 -0.07; Co(s) -0.78 -1.10 -0.12; Co(s) 0.78 1.10 -0.12"}, "run_times": ["a search for a fragment's poses with the learned potential PET-MAD (66 atoms): 177 s on 16 vCPUs (Intel Xeon).", "relaxations with a learned potential, and not DFT (66 atoms): 6 s on one shared H100.", "rev-vdW-DF2 relaxation of a slab, 4 runs (64 to 66 atoms): 17 to 74 s each on 16 vCPUs (AMD EPYC, Intel Xeon).", "rev-vdW-DF2 single point on a slab, with a search for lower electronic states, 3 runs (64 to 66 atoms): 11 to 756 s each on 16 vCPUs (AMD EPYC, Intel Xeon).", "r²SCAN+rVV10 single point on a slab, with a search for lower electronic states, 2 runs (64 to 66 atoms): 62 to 145 s each on 16 vCPUs (AMD EPYC, Intel Xeon).", "optB88-vdW single point on a slab, with a search for lower electronic states, 2 runs (64 to 66 atoms): 23 to 28 s each on 16 vCPUs (AMD EPYC).", "RPBE single point on a slab, with a search for lower electronic states, 2 runs (64 to 66 atoms): 15 to 22 s each on 16 vCPUs (AMD EPYC).", "rev-vdW-DF2 force constants of an adsorbate by finite differences in the DFT code (66 atoms): 116 s on 16 vCPUs (AMD EPYC)."]}